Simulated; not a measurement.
{"formula": "BaNi2In", "space_group": "Cmcm", "property": "magnetocrystalline anisotropy and orbital moments", "method": {"name": "r²SCAN with spin–orbit coupling, in the projected form, by second variation, summed by tetrahedra, without the spins' canting", "program": "dft", "known_error": "On 20 ferromagnetic metals in our tests, given their measured structures and orders, it had the measured easy direction for 16 and the anisotropy constant within a factor of two for 10, but another order can reverse its sign. r²SCAN has no unique form for spins that can tilt. On 60 random magnets with small cells, in the DFT code but with smearing, older PAW data and coarser k-meshes, the spin–orbit part in its multicollinear form, which we trust less, differed from the projected form's by a median of 21%, and had the other sign for 6."}, "notes": ["The anisotropy is for 0 K, and includes the dipolar energy. We haven't tested the orbital moments against measurements."], "caution": "The crystal's structure or ground state is in some doubt; see the notes after the results.", "values": {"anisotropy_constant_MJ_per_m3": 0.28, "anisotropy_energy_meV_per_magnetic_atom": 0.084, "easy_axis": "b", "hard_axis": "c", "direction_is_clear_of_the_k_point_error": true, "spin_magnetisation_T": 0.08, "orbital_moments_μB": {"spins along b": {"Ni": 0.043}, "spins along a": {"Ni": 0.024}}}, "structure": {"cell": {"a": 4.109, "b": 13.852, "c": 6.733}, "sites": [["Ba", "4c", 0, 0.0873, 0.25], ["Ni", "8f", 0, 0.2434, 0.5809], ["In", "4c", 0, 0.3535, 0.25]], "relaxed_in": "r²SCAN", "starting_structure": "a calculated one from the Alexandria database"}, "ground_state": {"method": "r²SCAN", "program": "dft", "energy_above_hull_meV_per_atom": 107, "magnetic_order": "ferromagnetic", "kind_of_order_is_decided_in_this_method": false}, "notes_on_the_results": {"notes": ["Spin–orbit coupling is added to the collinear state by second variation. In r²SCAN the spin moments within atomic spheres are Ni 0.40 μB.", "The easiest direction is b. Spins along a cost 0.084 meV per magnetic atom more, and along c, the hardest, 0.094. The barrier between the first two is K = 0.280 MJ/m³, to within about 0.018 from the k-points and how they are summed.", "In meV per magnetic atom, the energy along a less that along b is made of +0.077 from spin–orbit coupling in second variation with smearing, +0.009 from removing the smearing and −0.002 from the dipolar fields between the atoms (without a sample's shape). Half the change in each element's spin–orbit energy is Ba −0.001, Ni +0.074, In +0.001. That splits what two elements cause together equally between them, and would add up to the first part if second order were exact.", "Orbital moments are means over a site's atoms, projected on orthogonalised (Löwdin) atomic orbitals, in second variation, and positive where parallel to the atom's spin.", "The anisotropy field 2|K|/M would be 8.5 T and the hardness 7.16, but no field, magnetic hardness or energy product is given as a value where μ₀M is under 0.2 T.", "The dipolar part is summed over the spin density of the run without spin–orbit coupling. It leaves out each atom's field on itself, taking an atom to be all the points that lie nearest to it.", "In its projected form, r²SCAN sees the spin density only along the direction that is being tested, so a tilt of the spins away from that direction has no exchange field. Symmetry lets the spins cant when they lie along some of these directions. The projected form leaves out the energy of that canting, which can exceed the whole anisotropy, and reverse its sign.", "The finest k-mesh has 2,400 points. The directions' energies are summed on it by tetrahedra, which have no smearing but converge more slowly with the k-mesh. The density, the spin and orbital moments and the elements' shares have a Gaussian smearing of 0.1 eV. The PAW data and the cutoff, of 528 eV, are the defaults of the DFT code.", "The remaining notes are on the crystal's structure and ground state.", "The magnetic order is undecided, since the lowest states are too close to rank with confidence. DFT often gives a metal weak moments that the real one lacks, so this one's may not be real."]}, "run_times": {"this_property": ["r²SCAN single point (8 atoms, 300 k-points, spin-polarised): 70 s on 4 vCPUs (Intel Xeon).", "NumPy and SciPy, dipolar sum over the spin density: 9 s on 4 vCPUs (Intel Xeon).", "r²SCAN single point with force-theorem magnetic anisotropy, continued from the converged state (8 atoms, 300 k-points, 2,400-point k-mesh for the non-self-consistent bands, spin-polarised): 12 min on 4 vCPUs (Intel Xeon).", "Together these used 53 vCPU-minutes."]}}